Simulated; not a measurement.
{"series": "Gases splitting across Si–N in amorphous SiBCN with 8% H", "what_changes": "the gas", "about": "These values are gathered from the members' own records, and the series may have further members that aren't given here. A pair of members is compared in the methods that have both. The methods disagree on it if two put it in opposite orders, each by more than any stated margin, and it's otherwise too close to tell if one is within that margin. Signs are counted likewise. A percentage is null where the mean size is within the margin. Agreement between methods doesn't show that they're right.", "quantities": [{"quantity": "the lowest top over the free gas, in eV", "methods_and_checks": ["Plane-wave PAW DFT in VASP 6.6.1, at Γ, in periodic amorphous cells with no surface, which a learned potential quenched or annealed and DFT relaxed. The learned potential PET-MAD searched the bonds, and r²SCAN+rVV10 repeated a few. The other methods are single points at its structures. A molecule H–Y splits across a bond M–X, to give M–Y and X–H. It reacts, with no second one to help it, and energies have no zero-point term. A top is a path's highest saddle, and its barrier counts from the lowest minimum found before it, inside the film. A lowest value is among the few bonds that DFT repeated, and a typical one is a mean over about three near the potential's median. Energies over the free gas include the strain of making room in a cell of fixed volume, which a surface would spare, and which can outweigh the bonds' own energies in a dense film or for a large molecule. At a metal, Y usually ends among several cations, of which M is only one and needn't be the nearest, so a film's different bonds can give much the same products. In a silicate X may have no second Si, so that the reaction there cuts no bridge between two Si. These reactions missed our thin check against measurements: the lowest energies of reaction were about 1.1 eV (530%) too low, the measured ones lay between our lowest and typical ones, and one of three orders was wrong. In small molecules all four functionals put such tops about 0.2 eV (15%) under CCSD(T)'s, so their agreement doesn't bound the error. A typical value is also unsure by about 0.2 eV (11 to 27%), from the choice of bonds. In films with a metal, a harder search moved values by up to 0.4 eV (about half their size), and a large molecule's typical ones by far more."], "members": [{"member": "H₂", "note": "Of the 7 bonds studied, the molecule splits at another bond first at 1.", "r²SCAN+rVV10": 0.81, "r²SCAN": 0.9, "rev-vdW-DF2": 0.96, "PBE0-D3(BJ)": 0.71}, {"member": "NH₃", "r²SCAN+rVV10": -0.75, "r²SCAN": -0.49, "rev-vdW-DF2": -0.59, "PBE0-D3(BJ)": -0.74}, {"member": "H₂O", "note": "Of the 6 bonds studied, the molecule splits at another bond first at 1.", "r²SCAN+rVV10": -0.65, "r²SCAN": -0.44, "rev-vdW-DF2": -0.53, "PBE0-D3(BJ)": -0.59}, {"member": "CH₃OH", "r²SCAN+rVV10": -0.65, "r²SCAN": -0.23, "rev-vdW-DF2": -0.49, "PBE0-D3(BJ)": -0.62}, {"member": "HF", "note": "Of the 6 bonds studied, the molecule falls apart with no barrier once it's put there at 1. The lowest start with no barrier lies about 1.9 eV over the free gas, in r²SCAN+rVV10. M and X stay bonded.", "r²SCAN+rVV10": -0.74, "r²SCAN": -0.59, "rev-vdW-DF2": -0.68, "PBE0-D3(BJ)": -0.61}, {"member": "HBr", "note": "None is given, as at a bond that DFT didn't try or didn't finish the potential puts the path 6.5 eV or more under DFT's lowest. Of the 6 bonds studied, the molecule splits at another bond first at 5."}], "agreement": {"margin": 0.1, "all methods": {"on_each_member's_sign": {"agree": 5, "disagree": 0}, "on_each_pair's_order": {"agree": 4, "disagree": 0, "too_close_to_tell": 6}}, "r²SCAN against r²SCAN+rVV10": {"on_each_member's_sign": {"agree": 5, "disagree": 0}, "on_each_pair's_order": {"agree": 4, "disagree": 0, "too_close_to_tell": 6}, "mean_difference": 0.226, "mean_absolute_difference_as_percent_of_the_mean_size": 31.4, "mean_absolute_difference_in_changes_between_members_as_percent_of_their_mean_size": 24.0}, "rev-vdW-DF2 against r²SCAN+rVV10": {"on_each_member's_sign": {"agree": 5, "disagree": 0}, "on_each_pair's_order": {"agree": 4, "disagree": 0, "too_close_to_tell": 6}, "mean_difference": 0.13, "mean_absolute_difference_as_percent_of_the_mean_size": 18.1, "mean_absolute_difference_in_changes_between_members_as_percent_of_their_mean_size": 7.5}, "PBE0-D3(BJ) against r²SCAN+rVV10": {"on_each_member's_sign": {"agree": 5, "disagree": 0}, "on_each_pair's_order": {"agree": 4, "disagree": 0, "too_close_to_tell": 6}, "mean_difference": 0.026, "mean_absolute_difference_as_percent_of_the_mean_size": 9.2, "mean_absolute_difference_in_changes_between_members_as_percent_of_their_mean_size": 15.9}}}, {"quantity": "the barrier at the bond with the lowest top, in eV", "methods_and_checks": ["Plane-wave PAW DFT in VASP 6.6.1, at Γ, in periodic amorphous cells with no surface, which a learned potential quenched or annealed and DFT relaxed. The learned potential PET-MAD searched the bonds, and r²SCAN+rVV10 repeated a few. The other methods are single points at its structures. A molecule H–Y splits across a bond M–X, to give M–Y and X–H. It reacts, with no second one to help it, and energies have no zero-point term. A top is a path's highest saddle, and its barrier counts from the lowest minimum found before it, inside the film. A lowest value is among the few bonds that DFT repeated, and a typical one is a mean over about three near the potential's median. Energies over the free gas include the strain of making room in a cell of fixed volume, which a surface would spare, and which can outweigh the bonds' own energies in a dense film or for a large molecule. At a metal, Y usually ends among several cations, of which M is only one and needn't be the nearest, so a film's different bonds can give much the same products. In a silicate X may have no second Si, so that the reaction there cuts no bridge between two Si. These reactions missed our thin check against measurements: the lowest energies of reaction were about 1.1 eV (530%) too low, the measured ones lay between our lowest and typical ones, and one of three orders was wrong. In small molecules all four functionals put such tops about 0.2 eV (15%) under CCSD(T)'s, so their agreement doesn't bound the error. A typical value is also unsure by about 0.2 eV (11 to 27%), from the choice of bonds. In films with a metal, a harder search moved values by up to 0.4 eV (about half their size), and a large molecule's typical ones by far more."], "members": [{"member": "H₂", "note": "Of the 7 bonds studied, the molecule splits at another bond first at 1.", "r²SCAN+rVV10": 0.99, "r²SCAN": 0.96, "rev-vdW-DF2": 1.15, "PBE0-D3(BJ)": 0.9}, {"member": "NH₃", "r²SCAN+rVV10": 0.66, "r²SCAN": 0.64, "rev-vdW-DF2": 0.73, "PBE0-D3(BJ)": 0.64}, {"member": "H₂O", "note": "Of the 6 bonds studied, the molecule splits at another bond first at 1.", "r²SCAN+rVV10": 0.23, "r²SCAN": 0.22, "rev-vdW-DF2": 0.23, "PBE0-D3(BJ)": 0.23}, {"member": "CH₃OH", "r²SCAN+rVV10": 0.43, "r²SCAN": 0.42, "rev-vdW-DF2": 0.45, "PBE0-D3(BJ)": 0.43}, {"member": "HF", "note": "Of the 6 bonds studied, the molecule falls apart with no barrier once it's put there at 1. M and X stay bonded.", "r²SCAN+rVV10": 0.17, "r²SCAN": 0.17, "rev-vdW-DF2": 0.16, "PBE0-D3(BJ)": 0.21}, {"member": "HBr", "note": "None is given, as at a bond that DFT didn't try or didn't finish the potential puts the path 6.5 eV or more under DFT's lowest. Of the 6 bonds studied, the molecule splits at another bond first at 5."}], "agreement": {"margin": 0.1, "all methods": {"on_each_member's_sign": {"agree": 5, "disagree": 0}, "on_each_pair's_order": {"agree": 9, "disagree": 0, "too_close_to_tell": 1}}, "r²SCAN against r²SCAN+rVV10": {"on_each_member's_sign": {"agree": 5, "disagree": 0}, "on_each_pair's_order": {"agree": 9, "disagree": 0, "too_close_to_tell": 1}, "mean_difference": -0.014, "mean_absolute_difference_as_percent_of_the_mean_size": 2.8, "mean_absolute_difference_in_changes_between_members_as_percent_of_their_mean_size": 3.4}, "rev-vdW-DF2 against r²SCAN+rVV10": {"on_each_member's_sign": {"agree": 5, "disagree": 0}, "on_each_pair's_order": {"agree": 9, "disagree": 0, "too_close_to_tell": 1}, "mean_difference": 0.048, "mean_absolute_difference_as_percent_of_the_mean_size": 10.5, "mean_absolute_difference_in_changes_between_members_as_percent_of_their_mean_size": 19.8}, "PBE0-D3(BJ) against r²SCAN+rVV10": {"on_each_member's_sign": {"agree": 5, "disagree": 0}, "on_each_pair's_order": {"agree": 9, "disagree": 0, "too_close_to_tell": 1}, "mean_difference": -0.014, "mean_absolute_difference_as_percent_of_the_mean_size": 6.0, "mean_absolute_difference_in_changes_between_members_as_percent_of_their_mean_size": 13.5}}}, {"quantity": "the lowest energy of reaction, in eV", "methods_and_checks": ["Plane-wave PAW DFT in VASP 6.6.1, at Γ, in periodic amorphous cells with no surface, which a learned potential quenched or annealed and DFT relaxed. The learned potential PET-MAD searched the bonds, and r²SCAN+rVV10 repeated a few. The other methods are single points at its structures. A molecule H–Y splits across a bond M–X, to give M–Y and X–H. It reacts, with no second one to help it, and energies have no zero-point term. A top is a path's highest saddle, and its barrier counts from the lowest minimum found before it, inside the film. A lowest value is among the few bonds that DFT repeated, and a typical one is a mean over about three near the potential's median. Energies over the free gas include the strain of making room in a cell of fixed volume, which a surface would spare, and which can outweigh the bonds' own energies in a dense film or for a large molecule. At a metal, Y usually ends among several cations, of which M is only one and needn't be the nearest, so a film's different bonds can give much the same products. In a silicate X may have no second Si, so that the reaction there cuts no bridge between two Si. These reactions missed our thin check against measurements: the lowest energies of reaction were about 1.1 eV (530%) too low, the measured ones lay between our lowest and typical ones, and one of three orders was wrong. In small molecules all four functionals put such tops about 0.2 eV (15%) under CCSD(T)'s, so their agreement doesn't bound the error. A typical value is also unsure by about 0.2 eV (11 to 27%), from the choice of bonds. In films with a metal, a harder search moved values by up to 0.4 eV (about half their size), and a large molecule's typical ones by far more."], "members": [{"member": "H₂", "r²SCAN+rVV10": -1.77, "r²SCAN": -1.7, "rev-vdW-DF2": -1.52, "PBE0-D3(BJ)": -1.97}, {"member": "NH₃", "r²SCAN+rVV10": -1.71, "r²SCAN": -1.48, "rev-vdW-DF2": -1.41, "PBE0-D3(BJ)": -1.77}, {"member": "H₂O", "r²SCAN+rVV10": -3.25, "r²SCAN": -3.02, "rev-vdW-DF2": -3.08, "PBE0-D3(BJ)": -3.14}, {"member": "CH₃OH", "r²SCAN+rVV10": -2.26, "r²SCAN": -1.87, "rev-vdW-DF2": -1.91, "PBE0-D3(BJ)": -2.27}, {"member": "HF", "r²SCAN+rVV10": -3.05, "r²SCAN": -2.9, "rev-vdW-DF2": -2.66, "PBE0-D3(BJ)": -2.98}, {"member": "HBr", "r²SCAN+rVV10": -1.32, "r²SCAN": -0.93, "rev-vdW-DF2": -1.19, "PBE0-D3(BJ)": -1.54}], "agreement": {"margin": 0.1, "all methods": {"on_each_member's_sign": {"agree": 6, "disagree": 0}, "on_each_pair's_order": {"agree": 14, "disagree": 0, "too_close_to_tell": 1}}, "r²SCAN against r²SCAN+rVV10": {"on_each_member's_sign": {"agree": 6, "disagree": 0}, "on_each_pair's_order": {"agree": 14, "disagree": 0, "too_close_to_tell": 1}, "mean_difference": 0.243, "mean_absolute_difference_as_percent_of_the_mean_size": 10.9, "mean_absolute_difference_in_changes_between_members_as_percent_of_their_mean_size": 16.4}, "rev-vdW-DF2 against r²SCAN+rVV10": {"on_each_member's_sign": {"agree": 6, "disagree": 0}, "on_each_pair's_order": {"agree": 14, "disagree": 0, "too_close_to_tell": 1}, "mean_difference": 0.265, "mean_absolute_difference_as_percent_of_the_mean_size": 11.9, "mean_absolute_difference_in_changes_between_members_as_percent_of_their_mean_size": 13.3}, "PBE0-D3(BJ) against r²SCAN+rVV10": {"on_each_member's_sign": {"agree": 6, "disagree": 0}, "on_each_pair's_order": {"agree": 14, "disagree": 0, "too_close_to_tell": 1}, "mean_difference": -0.0517, "mean_absolute_difference_as_percent_of_the_mean_size": 5.0, "mean_absolute_difference_in_changes_between_members_as_percent_of_their_mean_size": 17.7}}}, {"quantity": "a typical top over the free gas, in eV", "methods_and_checks": ["Plane-wave PAW DFT in VASP 6.6.1, at Γ, in periodic amorphous cells with no surface, which a learned potential quenched or annealed and DFT relaxed. The learned potential PET-MAD searched the bonds, and r²SCAN+rVV10 repeated a few. The other methods are single points at its structures. A molecule H–Y splits across a bond M–X, to give M–Y and X–H. It reacts, with no second one to help it, and energies have no zero-point term. A top is a path's highest saddle, and its barrier counts from the lowest minimum found before it, inside the film. A lowest value is among the few bonds that DFT repeated, and a typical one is a mean over about three near the potential's median. Energies over the free gas include the strain of making room in a cell of fixed volume, which a surface would spare, and which can outweigh the bonds' own energies in a dense film or for a large molecule. At a metal, Y usually ends among several cations, of which M is only one and needn't be the nearest, so a film's different bonds can give much the same products. In a silicate X may have no second Si, so that the reaction there cuts no bridge between two Si. These reactions missed our thin check against measurements: the lowest energies of reaction were about 1.1 eV (530%) too low, the measured ones lay between our lowest and typical ones, and one of three orders was wrong. In small molecules all four functionals put such tops about 0.2 eV (15%) under CCSD(T)'s, so their agreement doesn't bound the error. A typical value is also unsure by about 0.2 eV (11 to 27%), from the choice of bonds. In films with a metal, a harder search moved values by up to 0.4 eV (about half their size), and a large molecule's typical ones by far more."], "members": [{"member": "H₂", "note": "It's over 3 bonds. The potential found a path of this reaction's own at only 12 of 24 random bonds. M and X stay bonded at 3 of them.", "r²SCAN+rVV10": 2.63, "r²SCAN": 2.74, "rev-vdW-DF2": 2.6, "PBE0-D3(BJ)": 2.47}, {"member": "NH₃", "note": "It's over 3 bonds. The potential found a path of this reaction's own at only 14 of 24 random bonds. M and X stay bonded at 3 of them.", "r²SCAN+rVV10": 3.49, "r²SCAN": 3.8, "rev-vdW-DF2": 3.4, "PBE0-D3(BJ)": 3.28}, {"member": "H₂O", "note": "It's over 3 bonds. The potential found a path of this reaction's own at only 8 of 24 random bonds. M and X stay bonded at 3 of them.", "r²SCAN+rVV10": 1.99, "r²SCAN": 2.24, "rev-vdW-DF2": 1.89, "PBE0-D3(BJ)": 1.99}, {"member": "CH₃OH", "note": "It's over 3 bonds. The potential found a path of this reaction's own at only 9 of 24 random bonds. M and X stay bonded at 2 of them.", "r²SCAN+rVV10": 2.67, "r²SCAN": 3.14, "rev-vdW-DF2": 2.66, "PBE0-D3(BJ)": 2.6}, {"member": "HF", "note": "It's over 2 bonds. The potential found a path of this reaction's own at only 7 of 24 random bonds. Of the 3 typical bonds studied, the molecule falls apart with no barrier once it's put there at 1. M and X stay bonded at 1 of them.", "r²SCAN+rVV10": 0.82, "r²SCAN": 1.0, "rev-vdW-DF2": 0.87, "PBE0-D3(BJ)": 0.93}, {"member": "HBr", "note": "Of the 3 typical bonds studied, the molecule splits at another bond first at 2."}], "agreement": {"margin": 0.1, "all methods": {"on_each_member's_sign": {"agree": 5, "disagree": 0}, "on_each_pair's_order": {"agree": 9, "disagree": 0, "too_close_to_tell": 1}}, "r²SCAN against r²SCAN+rVV10": {"on_each_member's_sign": {"agree": 5, "disagree": 0}, "on_each_pair's_order": {"agree": 9, "disagree": 0, "too_close_to_tell": 1}, "mean_difference": 0.264, "mean_absolute_difference_as_percent_of_the_mean_size": 11.4, "mean_absolute_difference_in_changes_between_members_as_percent_of_their_mean_size": 14.1}, "rev-vdW-DF2 against r²SCAN+rVV10": {"on_each_member's_sign": {"agree": 5, "disagree": 0}, "on_each_pair's_order": {"agree": 9, "disagree": 0, "too_close_to_tell": 1}, "mean_difference": -0.036, "mean_absolute_difference_as_percent_of_the_mean_size": 2.4, "mean_absolute_difference_in_changes_between_members_as_percent_of_their_mean_size": 6.3}, "PBE0-D3(BJ) against r²SCAN+rVV10": {"on_each_member's_sign": {"agree": 5, "disagree": 0}, "on_each_pair's_order": {"agree": 9, "disagree": 0, "too_close_to_tell": 1}, "mean_difference": -0.066, "mean_absolute_difference_as_percent_of_the_mean_size": 4.7, "mean_absolute_difference_in_changes_between_members_as_percent_of_their_mean_size": 13.3}}}, {"quantity": "a typical barrier, in eV", "methods_and_checks": ["Plane-wave PAW DFT in VASP 6.6.1, at Γ, in periodic amorphous cells with no surface, which a learned potential quenched or annealed and DFT relaxed. The learned potential PET-MAD searched the bonds, and r²SCAN+rVV10 repeated a few. The other methods are single points at its structures. A molecule H–Y splits across a bond M–X, to give M–Y and X–H. It reacts, with no second one to help it, and energies have no zero-point term. A top is a path's highest saddle, and its barrier counts from the lowest minimum found before it, inside the film. A lowest value is among the few bonds that DFT repeated, and a typical one is a mean over about three near the potential's median. Energies over the free gas include the strain of making room in a cell of fixed volume, which a surface would spare, and which can outweigh the bonds' own energies in a dense film or for a large molecule. At a metal, Y usually ends among several cations, of which M is only one and needn't be the nearest, so a film's different bonds can give much the same products. In a silicate X may have no second Si, so that the reaction there cuts no bridge between two Si. These reactions missed our thin check against measurements: the lowest energies of reaction were about 1.1 eV (530%) too low, the measured ones lay between our lowest and typical ones, and one of three orders was wrong. In small molecules all four functionals put such tops about 0.2 eV (15%) under CCSD(T)'s, so their agreement doesn't bound the error. A typical value is also unsure by about 0.2 eV (11 to 27%), from the choice of bonds. In films with a metal, a harder search moved values by up to 0.4 eV (about half their size), and a large molecule's typical ones by far more."], "members": [{"member": "H₂", "note": "It's over 3 bonds. The potential found a path of this reaction's own at only 12 of 24 random bonds. M and X stay bonded at 3 of them.", "r²SCAN+rVV10": 2.7, "r²SCAN": 2.7, "rev-vdW-DF2": 2.66, "PBE0-D3(BJ)": 2.57}, {"member": "NH₃", "note": "It's over 3 bonds. The potential found a path of this reaction's own at only 14 of 24 random bonds. M and X stay bonded at 3 of them.", "r²SCAN+rVV10": 2.68, "r²SCAN": 2.7, "rev-vdW-DF2": 2.55, "PBE0-D3(BJ)": 2.6}, {"member": "H₂O", "note": "It's over 3 bonds. The potential found a path of this reaction's own at only 8 of 24 random bonds. M and X stay bonded at 3 of them.", "r²SCAN+rVV10": 1.57, "r²SCAN": 1.58, "rev-vdW-DF2": 1.46, "PBE0-D3(BJ)": 1.61}, {"member": "CH₃OH", "note": "It's over 3 bonds. The potential found a path of this reaction's own at only 9 of 24 random bonds. M and X stay bonded at 2 of them.", "r²SCAN+rVV10": 2.93, "r²SCAN": 2.95, "rev-vdW-DF2": 2.86, "PBE0-D3(BJ)": 2.89}, {"member": "HF", "note": "It's over 2 bonds. The potential found a path of this reaction's own at only 7 of 24 random bonds. Of the 3 typical bonds studied, the molecule falls apart with no barrier once it's put there at 1. M and X stay bonded at 1 of them.", "r²SCAN+rVV10": 1.03, "r²SCAN": 1.03, "rev-vdW-DF2": 0.98, "PBE0-D3(BJ)": 1.04}, {"member": "HBr", "note": "Of the 3 typical bonds studied, the molecule splits at another bond first at 2."}], "agreement": {"margin": 0.1, "all methods": {"on_each_member's_sign": {"agree": 5, "disagree": 0}, "on_each_pair's_order": {"agree": 9, "disagree": 0, "too_close_to_tell": 1}}, "r²SCAN against r²SCAN+rVV10": {"on_each_member's_sign": {"agree": 5, "disagree": 0}, "on_each_pair's_order": {"agree": 9, "disagree": 0, "too_close_to_tell": 1}, "mean_difference": 0.01, "mean_absolute_difference_as_percent_of_the_mean_size": 0.5, "mean_absolute_difference_in_changes_between_members_as_percent_of_their_mean_size": 1.2}, "rev-vdW-DF2 against r²SCAN+rVV10": {"on_each_member's_sign": {"agree": 5, "disagree": 0}, "on_each_pair's_order": {"agree": 9, "disagree": 0, "too_close_to_tell": 1}, "mean_difference": -0.08, "mean_absolute_difference_as_percent_of_the_mean_size": 3.7, "mean_absolute_difference_in_changes_between_members_as_percent_of_their_mean_size": 4.9}, "PBE0-D3(BJ) against r²SCAN+rVV10": {"on_each_member's_sign": {"agree": 5, "disagree": 0}, "on_each_pair's_order": {"agree": 9, "disagree": 0, "too_close_to_tell": 1}, "mean_difference": -0.04, "mean_absolute_difference_as_percent_of_the_mean_size": 2.7, "mean_absolute_difference_in_changes_between_members_as_percent_of_their_mean_size": 8.7}}}, {"quantity": "a typical energy of reaction, in eV", "methods_and_checks": ["Plane-wave PAW DFT in VASP 6.6.1, at Γ, in periodic amorphous cells with no surface, which a learned potential quenched or annealed and DFT relaxed. The learned potential PET-MAD searched the bonds, and r²SCAN+rVV10 repeated a few. The other methods are single points at its structures. A molecule H–Y splits across a bond M–X, to give M–Y and X–H. It reacts, with no second one to help it, and energies have no zero-point term. A top is a path's highest saddle, and its barrier counts from the lowest minimum found before it, inside the film. A lowest value is among the few bonds that DFT repeated, and a typical one is a mean over about three near the potential's median. Energies over the free gas include the strain of making room in a cell of fixed volume, which a surface would spare, and which can outweigh the bonds' own energies in a dense film or for a large molecule. At a metal, Y usually ends among several cations, of which M is only one and needn't be the nearest, so a film's different bonds can give much the same products. In a silicate X may have no second Si, so that the reaction there cuts no bridge between two Si. These reactions missed our thin check against measurements: the lowest energies of reaction were about 1.1 eV (530%) too low, the measured ones lay between our lowest and typical ones, and one of three orders was wrong. In small molecules all four functionals put such tops about 0.2 eV (15%) under CCSD(T)'s, so their agreement doesn't bound the error. A typical value is also unsure by about 0.2 eV (11 to 27%), from the choice of bonds. In films with a metal, a harder search moved values by up to 0.4 eV (about half their size), and a large molecule's typical ones by far more."], "members": [{"member": "H₂", "note": "It's over 3 bonds. The potential found a path of this reaction's own at only 12 of 24 random bonds. M and X stay bonded at 3 of them.", "r²SCAN+rVV10": 1.5, "r²SCAN": 1.6, "rev-vdW-DF2": 1.47, "PBE0-D3(BJ)": 1.23}, {"member": "NH₃", "note": "It's over 3 bonds. The potential found a path of this reaction's own at only 14 of 24 random bonds. M and X stay bonded at 3 of them. ", "r²SCAN+rVV10": 2.68, "r²SCAN": 2.98, "rev-vdW-DF2": 2.61, "PBE0-D3(BJ)": 2.47}, {"member": "H₂O", "note": "It's over 3 bonds. The potential found a path of this reaction's own at only 8 of 24 random bonds. M and X stay bonded at 3 of them.", "r²SCAN+rVV10": 0.79, "r²SCAN": 1.03, "rev-vdW-DF2": 0.79, "PBE0-D3(BJ)": 0.73}, {"member": "CH₃OH", "note": "It's over 3 bonds. The potential found a path of this reaction's own at only 9 of 24 random bonds. M and X stay bonded at 2 of them.", "r²SCAN+rVV10": 1.62, "r²SCAN": 2.07, "rev-vdW-DF2": 1.72, "PBE0-D3(BJ)": 1.52}, {"member": "HF", "note": "It's over 3 bonds. The potential found a path of this reaction's own at only 7 of 24 random bonds. M and X stay bonded at 2 of them.", "r²SCAN+rVV10": -0.24, "r²SCAN": -0.07, "rev-vdW-DF2": -0.09, "PBE0-D3(BJ)": -0.2}, {"member": "HBr", "note": "It's over 3 bonds. The potential found a path of this reaction's own at only 4 of 24 random bonds. M and X stay bonded at 2 of them.", "r²SCAN+rVV10": 3.67, "r²SCAN": 4.07, "rev-vdW-DF2": 3.35, "PBE0-D3(BJ)": 3.25}], "agreement": {"margin": 0.1, "all methods": {"on_each_member's_sign": {"agree": 5, "disagree": 0, "too_close_to_tell": 1}, "on_each_pair's_order": {"agree": 15, "disagree": 0}}, "r²SCAN against r²SCAN+rVV10": {"on_each_member's_sign": {"agree": 5, "disagree": 0, "too_close_to_tell": 1}, "on_each_pair's_order": {"agree": 15, "disagree": 0}, "mean_difference": 0.277, "mean_absolute_difference_as_percent_of_the_mean_size": 15.8, "mean_absolute_difference_in_changes_between_members_as_percent_of_their_mean_size": 9.9}, "rev-vdW-DF2 against r²SCAN+rVV10": {"on_each_member's_sign": {"agree": 5, "disagree": 0, "too_close_to_tell": 1}, "on_each_pair's_order": {"agree": 15, "disagree": 0}, "mean_difference": -0.0283, "mean_absolute_difference_as_percent_of_the_mean_size": 6.4, "mean_absolute_difference_in_changes_between_members_as_percent_of_their_mean_size": 11.4}, "PBE0-D3(BJ) against r²SCAN+rVV10": {"on_each_member's_sign": {"agree": 6, "disagree": 0}, "on_each_pair's_order": {"agree": 15, "disagree": 0}, "mean_difference": -0.17, "mean_absolute_difference_as_percent_of_the_mean_size": 10.5, "mean_absolute_difference_in_changes_between_members_as_percent_of_their_mean_size": 12.0}}}]}